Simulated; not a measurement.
{"material": "amorphous Ti₇₅Bi₂₅ oxide", "nominal_atomic_percent": {"Bi": 8.7, "O": 65.22, "Ti": 26.09}, "how_its_cells_were_made": "The learned potential PET-MAD-S 1.6 cooled 6 melts of about 100 atoms (starting temperature 3200 to 3700 K) at 70 to 240 K/ps, with its pressure corrected to DFT's, to 45% of their starting temperature, and then to 300 K in a few ps. VASP, in r²SCAN+rVV10 without spin, then relaxed each glass's atoms and volume at 0 K. Springs kept the hot anions from pairing. So fast a quench leaves more disorder than a real glass has, and the composition may really crystallise or unmix.", "cell": "Number 4 of 6. One cell's values scatter about the glass's.", "atoms_in_the_cell": {"Bi": 8, "O": 64, "Ti": 26}, "structure": {"method": "A learned potential's quench, last relaxed in r²SCAN+rVV10 by our DFT code.", "cubic_cell_side_angstrom": 10.78, "positions_angstrom": {"Bi": [[7.24, 10.43, 8.28], [3.32, 8.46, 4.86], [4.23, 4.21, 5.2], [2.31, 0.79, 2.82], [7.31, 3.54, 3.36], [9.62, 1.89, 0.95], [7.52, 6.76, 6.59], [2.66, 6.47, 1.94]], "O": [[10.14, 4.9, 10.46], [0.25, 0.9, 9.71], [1.34, 9.37, 1.06], [5.44, 7.9, 4.55], [5.77, 2.25, 1.26], [3.86, 2.15, 2.95], [1.54, 0.82, 7.51], [0.44, 4.57, 4.62], [3.67, 1.97, 5.79], [9.29, 8.16, 6.87], [0.63, 6.05, 7.95], [7.98, 1.09, 2.01], [0.53, 8.97, 8.6], [10.68, 2.49, 6.37], [2.12, 3.94, 6.46], [10.68, 6.83, 5.25], [3.78, 9.09, 6.84], [3.74, 1.56, 8.64], [10.27, 7.66, 10.48], [1.18, 3.18, 9.02], [1.27, 9.17, 6.24], [2.64, 6.35, 5.52], [1.28, 1.88, 4.41], [5.36, 9.13, 9.7], [6.86, 9.18, 1.12], [1.49, 5.96, 0.27], [3.94, 8.0, 0.86], [6.43, 1.95, 8.43], [6.99, 0.72, 10.46], [9.11, 9.7, 4.69], [9.17, 0.43, 7.62], [5.84, 2.69, 4.67], [3.62, 10.58, 4.19], [4.94, 6.29, 7.29], [6.46, 8.41, 7.4], [5.81, 6.57, 1.93], [0.8, 8.88, 3.77], [8.91, 5.52, 2.18], [9.2, 3.08, 8.57], [3.06, 5.1, 9.01], [10.15, 3.04, 2.67], [4.44, 10.7, 1.01], [8.61, 1.85, 4.6], [4.95, 3.8, 7.18], [6.16, 5.24, 4.33], [0.46, 6.19, 2.58], [5.22, 6.6, 9.7], [3.66, 4.63, 1.89], [9.72, 10.16, 0.52], [8.73, 6.12, 8.42], [3.07, 8.31, 8.98], [8.58, 8.93, 9.27], [10.18, 0.32, 2.83], [8.01, 3.33, 0.2], [2.32, 10.47, 9.73], [7.67, 6.99, 0.08], [6.41, 0.14, 3.51], [8.83, 4.36, 4.67], [6.74, 4.43, 9.14], [9.42, 8.09, 2.0], [5.68, 0.5, 6.3], [2.5, 2.15, 0.51], [4.74, 3.57, 10.26], [8.23, 7.0, 4.32]], "Ti": [[4.01, 3.02, 1.22], [10.68, 9.42, 2.3], [9.76, 5.8, 3.84], [6.44, 2.68, 10.21], [1.34, 5.05, 9.37], [2.16, 9.59, 7.83], [4.78, 7.9, 8.15], [3.76, 9.43, 10.58], [4.96, 1.92, 7.38], [5.12, 0.92, 4.62], [10.29, 1.69, 8.01], [10.3, 2.94, 4.46], [6.26, 0.33, 1.31], [10.23, 6.21, 1.04], [1.81, 2.14, 6.18], [8.4, 0.32, 3.75], [8.59, 4.48, 9.46], [4.9, 4.98, 8.78], [0.45, 9.83, 10.26], [8.51, 8.6, 0.39], [10.5, 8.68, 5.37], [2.11, 1.68, 9.54], [6.5, 6.87, 3.6], [1.19, 5.57, 6.1], [5.92, 7.51, 0.4], [9.82, 7.63, 8.58]]}}, "density": {"method": "The volume that VASP's r²SCAN+rVV10 gave after the learned potential's quench.", "known_error": "It was 4% from the measured density (root mean square) in 45 oxide glasses and dense films.", "g_per_cm3": 5.22}, "thermal_conductivity": {"method": "Calculated by the harmonic theory of Allen and Feldman, in r²SCAN+rVV10 without spin, by our plane-wave PAW DFT code. That relaxed the cell's atoms again at its volume, to 0.003 eV/Å, and found its force constants by perturbation theory, at 500 eV and Γ. They were interpolated to 4×4×4 wavevectors, with the long-ranged forces of the Born charges. A mode's diffusivity sums its couplings to the others by the heat flux, and we gave that sum's delta function a Gaussian's standard deviation of 1.2 meV, which is four spacings of the lower half of the modes. The modes have Bose–Einstein statistics, and the structure is frozen at every temperature. Anharmonicity, the long free paths of sound waves, any electrons' heat and a film's interfaces are left out.", "known_error": "It usually reads low, and it failed its check on films. For about 55 bulk oxide glasses at room temperature, it gave a median 0.8 of the measured value, and 0.65 to 1.1 for eight in ten. About a quarter of those were measured as diffusivities, which we multiplied by our own heat capacities. For 19 oxide and nitride films the median was 0.8 too, but that range was 0.5 to 1.6, and it predicted the changes between one laboratory's films no better than assuming none. In–Zn and In–Ga–Zn oxides read 0.45 to 0.75, and no oxide of Hf or Zr could be checked. Other temperatures are nearly unchecked, and the cold values can be much lower still, as Si₃N₄'s was at 100 K.", "at_300_k_w_per_m_k": 0.876, "along_x_y_and_z_at_300_k_w_per_m_k": [0.906, 0.86, 0.863], "by_temperature_w_per_m_k": {"100 K": 0.394, "150 K": 0.575, "200 K": 0.709, "250 K": 0.806, "300 K": 0.876, "400 K": 0.965, "500 K": 1.01, "600 K": 1.04}}, "dielectric_response": {"method": "Perturbation theory in r²SCAN+rVV10 by our DFT code, on a shifted 2×2×2 mesh, with the ions' part from the harmonic modes at Γ. One soft mode can dominate that part in a cell.", "known_error": "These weren't themselves checked against measurements. In 356 oxide cells both constants were a median 2% above those of a method in VASP, whose static constant erred by about 25% against measured oxides. That one was 1.6 to 1.8 times too high for five of nine films with much La or Zr, and only 0.4 to 0.6 of the four highest measured constants, those of Nb₂O₅, SrTa₂O₆, LaLuO₃ and a bismuth borate.", "electronic_dielectric_constant": 5.42, "static_dielectric_constant": 30.9, "mean_born_charges_e": {"Bi": 4.56, "O": -2.66, "Ti": 5.15}}, "notes_on_the_results": {"remarks": ["1 of the 6 melts showed Bragg peaks at first, and ended amorphous only when cooled again, faster."]}, "run_times": ["r²SCAN+rVV10 relaxation, perturbation theory with a field and Allen–Feldman sums in our DFT code (98 atoms): 661 s on 16 vCPUs (AMD EPYC)."]}